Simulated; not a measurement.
{"formula": "Mg14ZrBi", "space_group": "P-6m2", "property": "Bader charges", "method": {"name": "r²SCAN, with Bader's analysis of the density", "program": "our DFT code", "known_error": "In our tests on over 100 crystals, our DFT code's and VASP's mean charges of an element differed by 0.01 e in the median, and by about 0.3 e at most, in perchlorates, where our DFT code's match a calculation with all the electrons."}, "notes": ["Sites are numbered by element in the order of the structure's list, and are given only where an element's atoms differ by 0.05 e or more.", "A Bader charge is not an oxidation state: in a salt it's usually smaller, and in an alloy it also counts how the atoms share the space.", "Our own script averages the atoms' charges, and gives any maximum of the density on a bond between two like atoms of a non-metal or metalloid to those atoms.", "Electrons between the atoms, as in an electride, count as an atom's unless the density has a maximum there.", "The values leave out spin–orbit coupling."], "structure": {"cell": {"a": 6.407, "c": 10.3}, "sites": [["Mg", "2g", 0, 0, 0.2421], ["Mg", "3j", 0.8298, 0.1702, 0], ["Mg", "3k", 0.835, 0.165, 0.5], ["Mg", "6n", 0.4973, 0.5027, 0.2458], ["Zr", "1c", "1/3", "2/3", 0], ["Bi", "1d", "1/3", "2/3", 0.5]], "relaxed_in": "r²SCAN", "starting_structure": "a calculated one from the Alexandria database"}, "values": {"mean_charges_e": {"Mg": 0.56, "Zr": -5.13, "Bi": -2.6}, "charges_of_unlike_sites_e": {"Mg1": 0.23, "Mg2": 0.86, "Mg3": 0.2, "Mg4": 0.71}, "mean_basin_volumes_Å3": {"Mg": 17.0, "Zr": 74.9, "Bi": 52.1}, "electrons_outside_the_atoms_per_formula_unit": 0.18}, "ground_state": {"method": "r²SCAN", "program": "our DFT code", "energy_above_hull_meV_per_atom": 75, "magnetic_order": "none"}, "notes_on_the_results": {"notes": ["The density has maxima away from the nuclei, whose 0.18 electrons per formula unit belong to no atom."]}, "run_times": {"this_property": ["Our DFT code, r²SCAN single point with Bader charges (16 atoms, 847 k-points): 49 s on 16 vCPUs (Intel Xeon)."]}}